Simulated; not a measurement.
{"formula": "Ba2Au2P", "space_group": "C2/m", "property": "orbital make-up of the electronic states", "method": {"name": "r²SCAN+rVV10, with Löwdin's projections of the states", "program": "our DFT code", "known_error": "In our tests on 61 crystals, our DFT code and VASP agreed within 0.05 eV on a centre and 1 point on a share nine times in ten, but another choice of orbitals often changes a share by 10 to 60% of itself, and typically moves a centre by 0.1 eV, or by 0.3 for an early metal's d and 0.7 for a metal's p."}, "notes": ["Our DFT code projects the states on free atoms' orbitals, made orthogonal by Löwdin's method, and our own script averages over energy, so counts and shares are approximate.", "A shell's centre is the mean energy of the middle 80% of its filled states, over all its element's atoms, and its marks are the means around their 10% and 90% points. Its count includes its share of the bonds, so a formally empty shell has one too.", "Energies are from the Fermi level, and states are counted down to −12 eV, or −17 for Ba 5p and P 3p. A shell may have gaps between its marks, so its centre is a mean and needn't be a level. Weight in a distant band can pull a mark far out, and the centre too.", "Densities of states are of both spins, and are converged to about 5%, except beside narrow peaks and in dips. Those at the Fermi level are averaged over about 0.1 eV, so beside a steep edge they take in its tail.", "The rest of the states lies in shells that aren't named, such as most elements' outer s, or in no orbital, as between the atoms. Most metals' empty p shells aren't projected on, so their neighbours' counts and shares take in part of that weight.", "The empty d shell of Ba is projected on for the shares, and not for the counts.", "The d shell of Ba is wide enough to take in part of the neighbours' states, so its weight at the Fermi level can be too high.", "These states are calculated without spin–orbit coupling, which would split Au 5d and Ba 5p."], "structure": {"cell": {"a": 11.936, "b": 4.374, "c": 12.591, "beta": 117.74}, "sites": [["Ba", "4i", 0.066, 0, 0.3645], ["Ba", "4i", 0.1983, 0, 0.1179], ["Au", "4i", 0.3727, 0, 0.41], ["Au", "4i", 0.4757, 0, 0.1073], ["P", "4i", 0.2338, 0, 0.6689]], "relaxed_in": "r²SCAN+rVV10", "starting_structure": "a calculated one from the Alexandria database"}, "values": {"filled_shells": {"Ba 5p": {"electrons_per_atom": 6.0, "centre_eV": -13.89, "lower_mark_eV": -14.3, "upper_mark_eV": -13.3}, "Au 5d": {"electrons_per_atom": 9.8, "centre_eV": -4.63, "lower_mark_eV": -5.5, "upper_mark_eV": -3.7}, "P 3p": {"electrons_per_atom": 4.5, "centre_eV": -2.52, "lower_mark_eV": -5.7, "upper_mark_eV": -0.8}}, "states_at_the_fermi_level_per_eV_per_atom": 0.47, "mean_states_per_eV_per_atom_in_ranges_from_the_fermi_level": {"−1.5 to 0 eV": 0.37, "−0.3 to 0 eV": 0.34, "0 to 0.3 eV": 0.43, "0 to 1.5 eV": 0.58}, "shares_at_the_fermi_level_percent": {"Ba 5d": 45, "P 3p": 19, "Au 5d": 5, "the rest": 32}, "states_at_the_fermi_level_per_eV_per_atom_of_its_element": {"Ba 5d": 0.52, "Au 5d": 0.059, "P 3p": 0.44}}, "ground_state": {"method": "r²SCAN+rVV10", "program": "our DFT code", "energy_above_hull_meV_per_atom": 87, "magnetic_order": "none"}, "notes_on_the_results": {"notes": ["Within 1.5 eV of the Fermi level the density of states, per eV and atom and averaged over about 0.1 eV, is highest (1.07) at the lower end of that range. Within 1.5 eV of the Fermi level it is lowest (0.21) at −0.95 eV."]}, "run_times": {"this_property": ["Our DFT code, r²SCAN+rVV10 single point with density of states, 2 runs (10 atoms, 9×9×9 k-mesh, 16×16×16 k-mesh for the density of states): 2.2 to 3.3 min each on 16 vCPUs (AMD EPYC).", "Of these, the runs added for the analysis of the shells (methods run: r²SCAN+rVV10) used 53 vCPU-minutes.", "Of these, the runs added for the analysis of the Fermi level (methods run: r²SCAN+rVV10) used 35 vCPU-minutes.", "A calculation may also rest on runs that weren't added for it."]}}